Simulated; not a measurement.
{"formula": "Ba2Zn15Ga2", "space_group": "R-3m", "property": "electric field gradients and quadrupole couplings", "method": {"name": "r²SCAN", "program": "dft", "known_error": "In our tests on 74 crystals, 83 quadrupole couplings of various elements lay typically 10% from the measured ones, and within 25% four times in five, though small ones can be far off."}, "notes": ["The gradients are for atoms at rest. Vzz is the tensor's principal value of largest size. A coupling is the size of eQVzz/h, for the isotope's tabulated quadrupole moment Q (Stone, IAEA, INDC(NDS)-0833, 2021). A site's number counts its element's sites in the structure's order."], "caution": "Some of these results are doubtful; see the notes after them.", "values": {"sites": {"Ba": {"Vzz_1e21_V_per_m2": 0.58, "asymmetry": 0.0, "isotope": "137Ba", "quadrupole_coupling_size_MHz": 3.34, "highest_NQR_line_MHz": 1.67}, "Zn1": {"Vzz_1e21_V_per_m2": -2.42, "asymmetry": 0.03, "isotope": "67Zn", "quadrupole_coupling_size_MHz": 7.13, "highest_NQR_line_MHz": 2.14}, "Zn2": {"Vzz_1e21_V_per_m2": 3.91, "asymmetry": 0.74, "isotope": "67Zn", "quadrupole_coupling_size_MHz": 11.5, "highest_NQR_line_MHz": 3.18}, "Zn3": {"Vzz_1e21_V_per_m2": 1.23, "asymmetry": 0.53, "isotope": "67Zn", "quadrupole_coupling_size_MHz": 3.64, "highest_NQR_line_MHz": 1.04}, "Ga": {"Vzz_1e21_V_per_m2": -5.23, "asymmetry": 0.0, "Vzz_axis": "along c (towards a neighbouring Ga)", "isotope": "69Ga", "quadrupole_coupling_size_MHz": 21.6, "highest_NQR_line_MHz": 10.8}}}, "structure": {"cell": {"a": 9.301, "c": 13.364}, "sites": [["Ba", "6c", 0, 0, 0.339], ["Zn", "9d", 0.5, 0, 0.5], ["Zn", "18f", 0.2885, 0, 0], ["Zn", "18h", 0.1662, 0.8338, 0.4934], ["Ga", "6c", 0, 0, 0.0971]], "relaxed_in": "r²SCAN", "starting_structure": "a calculated one from the Alexandria database"}, "ground_state": {"method": "r²SCAN", "program": "dft", "energy_above_hull_meV_per_atom": 93, "magnetic_order": "none"}, "notes_on_the_results": {"notes": ["By Löwdin's projections, Ga's p orbital along the axis of Vzz holds 0.96 electrons, and the two across it 1.09 each on average. These counts move charge from anions to cations, so they compare only between sites with like neighbours, and to about 0.03 electron. In our tests an imbalance of under 0.2 electron followed the gradient poorly.", "At Ba, Zn1, Zn2 and Zn3, a coarser mesh of k-points may change the gradient by up to a quarter, or by 0.04 × 10²¹ V/m² where it is small."]}, "run_times": {"this_property": ["r²SCAN single point with electric field gradients, 2 runs (19 atoms): 26 s (7×7×7 k-mesh) and 31 s (9×9×9 k-mesh) on 16 vCPUs (Intel Xeon).", "r²SCAN single point (19 atoms, 7×7×7 k-mesh): 27 s on 16 vCPUs (Intel Xeon).", "Together these used 22 vCPU-minutes."]}}